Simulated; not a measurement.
{"formula": "TlCaP3O9", "space_group": "P-6c2", "property": "relaxed structure and formation energy", "method": {"name": "r²SCAN", "program": "our DFT code", "known_error": "On oxides and halides in our tests, it missed measured formation enthalpies by 0.07 eV per atom and volumes by 1% on average. Its competing phases and elements may have used any of our builds. Put on one zero, their energies agreed within 0.13 meV per atom in nine of ten, but about one magnetic run in fifty ended in another state."}, "notes": ["A learned potential took the relaxation's first steps, and DFT finished it. No distortion of lower symmetry was looked for, except any that an order of spins or orbitals brings, so the crystal may be unstable against one.", "The values with spin–orbit coupling rest on a further run, with no atom moved. All the others leave it out. In our tests on six compounds, our DFT code and VASP differed by 0.01 eV per atom on average in the coupling's effect on the formation energy.", "The hull is built from a list of measured and predicted phases of these elements, in the same method. Most of those were relaxed by a learned potential and then loosely by DFT, which in a few left the potential's cell as it was.", "Without spin–orbit coupling, which lowers free atoms of Tl, Pb, Bi and Po, the cohesive energy is too high.", "A label such as O1 counts that element's sites, in the structure's order.", "The formation energy is relative to hcp Tl, fcc Ca, black P (measured enthalpies usually start from red P or else from white P, which lies higher) and O₂ molecules.", "Our list of phases has no other structure of this formula, so none was compared.", "The gap in r²SCAN is typically 20 to 30% too narrow, by our tests.", "With spin–orbit coupling a gap in r²SCAN is usually too narrow, so it needn't be nearer the real one than the gap without."], "values": {"formation_energy_eV_per_atom": -2.463, "energy_above_hull_meV_per_atom": 0, "cohesive_energy_eV_per_atom": 5.31, "band_gap_eV": 4.79, "gap_is_direct": false, "least_direct_gap_eV": 5.14, "density_g_per_cm3": 3.69, "volume_Å3_per_atom": 15.48, "magnetic_order": "none", "formation_energy_with_spin_orbit_eV_per_atom": -2.449, "band_gap_with_spin_orbit_eV": 4.56, "least_direct_gap_with_spin_orbit_eV": 4.88, "dimensions_of_bonding": 3, "is_polar": false, "nearest_neighbours_Å": {"P–O": 1.49, "Ca–O": 2.32, "Tl–O": 2.91}, "neighbours": {"Tl": "6 O at 2.91 Å [TlO₆ octahedron, angles 70 to 100°]", "Ca": "6 O at 2.32 Å [CaO₆ octahedron]", "P": "4 O (2 at 1.49 and 2 at 1.60 Å)", "O1": "2 P at 1.60 Å (137° apart)", "O2": "1 P at 1.49 Å, 1 Ca at 2.32 Å and 1 Tl at 2.91 Å"}, "shortest_distances_of_other_pairs_Å": {"Tl–Ca": 3.99}, "lowest_mixture_of_other_formulas": [{"formula": "Tl2CaP4O12", "space_group": "I-4", "share_of_atoms": 0.679, "formation_energy_eV_per_atom": -2.338, "structure_is_by_analogy": true}, {"formula": "CaP2O6", "space_group": "Cc", "share_of_atoms": 0.321, "formation_energy_eV_per_atom": -2.721}], "energy_above_that_mixture_meV_per_atom": -2}, "structure": {"cell": {"a": 6.905, "c": 10.494}, "sites": [["Tl", "2a", 0, 0, 0], ["Ca", "2c", "1/3", "2/3", 0], ["P", "6k", 0.4437, 0.0642, 0.25], ["O", "6k", 0.4402, 0.2945, 0.25], ["O", "12l", 0.0542, 0.3971, 0.1283]], "relaxed_in": "r²SCAN", "before_relaxation": {"source": "a guess, made by putting other elements into another crystal's structure, and relaxing or resizing it with learned potentials", "space_group": "P-6c2", "cell": {"a": 6.907, "c": 10.499}, "sites": [["Tl", "2a", 0, 0, 0], ["Ca", "2c", "1/3", "2/3", 0], ["P", "6k", 0.4433, 0.0642, 0.25], ["O", "6k", 0.4398, 0.2946, 0.25], ["O", "12l", 0.0545, 0.3966, 0.1284]]}}, "notes_on_the_results": {"notes": ["Through its 6 O, Tl shares edges with 3 Ca, and corners with 6 P. Through its 6 O, Ca shares edges with 3 Tl, and corners with 6 P. Through its 4 O, P shares corners with 2 Tl, 2 Ca and 2 P (P–O–P 137°).", "The relaxed crystal is itself among the listed phases, one built by analogy with a form of KCaP₃O₉.", "No moments survive from a start with parallel spins.", "The band gap is indirect, from K to Γ. The least direct gap lies at Γ."]}, "run_times": {"relaxation_and_ground_state": ["The learned potential PET-MAD, first guess at the structure, which DFT may not use (28 atoms): 11 s on 4 vCPUs (AMD EPYC).", "Our DFT code, r²SCAN single point, 2 runs (28 atoms): 8 s (18 k-points) and 18 s (48 k-points, spin-polarised) on 4 vCPUs (AMD EPYC).", "Our DFT code, r²SCAN relaxation, 2 runs (28 atoms): 20 s (144 k-points, 2 steps) and 65 s (48 k-points, 7 steps) on 16 vCPUs (Intel Xeon).", "Our DFT code, r²SCAN single point with band energies (28 atoms, 48 k-points, bands at 22 k-points): 9 s on 16 vCPUs (AMD EPYC).", "Our DFT code, r²SCAN single point with band energies (28 atoms, 48 k-points, bands at 6 k-points): 26 s on 4 vCPUs (Intel Xeon).", "Our DFT code, r²SCAN+SOC single point with band energies, 2 runs (28 atoms, 18 k-points): 15 s (with a search for the band edges over many further k-points) and 27 s (bands at 8 k-points) on 16 vCPUs.", "Together these used 40 vCPU-minutes."]}}